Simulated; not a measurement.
{"formula": "ZrSb2", "space_group": "I4/mcm", "property": "orbital make-up of the electronic states", "method": {"name": "r²SCAN, with Löwdin's projections of the states", "program": "our DFT code", "known_error": "In our tests on 61 crystals, our DFT code and VASP agreed within 0.05 eV on a centre and 1 point on a share nine times in ten, but another choice of orbitals often changes a share by 10 to 60% of itself, and typically moves a centre by 0.1 eV, or by 0.3 for an early metal's d and 0.7 for a metal's p."}, "notes": ["Our DFT code projects the states on free atoms' orbitals, made orthogonal by Löwdin's method, and our own script averages over energy, so counts and shares are approximate.", "A shell's centre is the mean energy of the middle 80% of its filled states, over all its element's atoms, and its marks are the means around their 10% and 90% points. Its count includes its share of the bonds, so a formally empty shell has one too.", "Energies are from the Fermi level, and states are counted down to −17 eV. A shell may have gaps between its marks, so its centre is a mean and needn't be a level. Weight in a distant band can pull a mark far out, and the centre too.", "Densities of states are of both spins, and are converged to about 5%, except beside narrow peaks and in dips. Those at the Fermi level are averaged over about 0.1 eV, so beside a steep edge they take in its tail.", "The rest of the states lies in shells that aren't named, such as most elements' outer s, or in no orbital, as between the atoms. Most metals' empty p shells aren't projected on, so their neighbours' counts and shares take in part of that weight.", "These states are calculated without spin–orbit coupling, which would split Sb 5p."], "structure": {"cell": {"a": 6.834, "c": 6.28}, "sites": [["Zr", "4a", 0, 0, 0.25], ["Sb", "8h", 0.1472, 0.6472, 0]], "relaxed_in": "r²SCAN", "starting_structure": "a calculated one from the Alexandria database"}, "values": {"filled_shells": {"Zr 4d": {"electrons_per_atom": 3.2, "centre_eV": -2.24, "lower_mark_eV": -6.6, "upper_mark_eV": -0.7}, "Sb 5s": {"electrons_per_atom": 1.6, "centre_eV": -9.55, "lower_mark_eV": -11.4, "upper_mark_eV": -6.3}, "Sb 5p": {"electrons_per_atom": 3.4, "centre_eV": -3.0, "lower_mark_eV": -6.3, "upper_mark_eV": -1.1}}, "states_at_the_fermi_level_per_eV_per_atom": 0.12, "mean_states_per_eV_per_atom_in_ranges_from_the_fermi_level": {"−1.5 to 0 eV": 0.57, "−0.3 to 0 eV": 0.083, "0 to 0.3 eV": 0.33, "0 to 1.5 eV": 0.53}, "shares_at_the_fermi_level_percent": {"Zr 4d": 53, "Sb 5p": 43, "Sb 5s": 1, "the rest": 3}, "states_at_the_fermi_level_per_eV_per_atom_of_its_element": {"Zr 4d": 0.2, "Sb 5s": 0.003, "Sb 5p": 0.081}}, "ground_state": {"method": "r²SCAN", "program": "our DFT code", "energy_above_hull_meV_per_atom": 32, "magnetic_order": "none"}, "notes_on_the_results": {"notes": ["Within 1.5 eV of the Fermi level the density of states, per eV and atom and averaged over about 0.1 eV, is highest (0.92) at −1.15 eV. Within 1.5 eV of the Fermi level it is lowest (0.076) at −0.10 eV.", "The remaining notes are on the crystal's structure and ground state.", "The crystal lies 32 meV per atom above another structure of this formula, a measured one (COD 1540268) in space group Pnnm."]}, "run_times": {"this_property": ["Our DFT code, r²SCAN single point with density of states (6 atoms, 8×8×8 k-mesh, 14×14×14 k-mesh for the density of states): 12 s on 16 vCPUs (AMD EPYC)."]}}